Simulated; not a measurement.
{"formula": "C11H15N3O7", "space_group": "P-1", "property": "effective masses", "method": {"name": "r²SCAN+rVV10 without spin–orbit coupling or phonons, as the bare bands' conductivity masses, averaged over each edge's carriers at 300 K", "program": "The DFT code and BoltzTraP2 26.3.1"}, "notes": ["A carrier's mass is the harmonic mean over directions.", "The distance to the next band is the least at one k-point, among the states within 0.1 eV of the edge.", "A density-of-states mass gives the effective density of states at 300 K, and can lie under the conductivity mass where a band isn't parabolic.", "Values are capped at 50 mₑ. A heavier mass is only rough, and the interpolation's noise can make it far too light.", "Coordinates of k are in the reciprocal axes of the conventional cell.", "The remaining notes are on the crystal's structure and ground state.", "In a crystal of molecules, the gap in r²SCAN+rVV10 was typically 35 to 45% narrower than by G₀W₀ in our tests."], "values": {"electron_mass_mₑ": 10, "electron_masses_by_direction_mₑ": {"along a": 3.6, "at 7° from the normal to the ab plane": "over 50", "at 19° from b": "over 50"}, "electron_density_of_states_mass_mₑ": 9.4, "effective_density_of_conduction_states_at_300_K_per_cm3": 7.2e+20, "conduction_bottom_at": "zone-boundary point k = (0.5, 0.5, 0.5)", "distance_to_the_next_conduction_band_eV": 0.17, "hole_mass_mₑ": 47, "hole_masses_by_direction_mₑ": {"at 6° from a": 21, "at 19° from [1−10]": "over 50", "at 6° from the normal to the ab plane": "over 50"}, "hole_density_of_states_mass_mₑ": 15, "effective_density_of_valence_states_at_300_K_per_cm3": 1.5e+21, "valence_top_at": "zone-boundary point k = (0, 0.5, 0.5)", "distance_to_the_next_valence_band_eV": 0.01}, "structure": {"cell": {"a": 7.119, "b": 9.856, "c": 10.608, "alpha": 66.45, "beta": 79.69, "gamma": 72.02}, "sites": [["C", "2i", 0.0277, 0.2996, -0.0025], ["C", "2i", 0.1134, 0.851, 0.3356], ["C", "2i", 0.1748, 0.7281, 0.9846], ["C", "2i", 0.1797, 0.578, 0.3778], ["C", "2i", 0.1837, 0.6879, 0.4256], ["C", "2i", 0.2446, 0.423, 0.4581], ["C", "2i", 0.2532, 0.6483, 0.5593], ["C", "2i", 0.3132, 0.3765, 0.587], ["C", "2i", 0.3157, 0.4851, 0.6375], ["C", "2i", 0.4186, 0.8495, 0.8054], ["C", "2i", 0.4306, 0.9639, 0.8631], ["H", "2i", 0.0398, 0.3549, 0.0656], ["H", "2i", 0.0517, 0.3757, 0.8916], ["H", "2i", 0.1448, 0.1927, 0.0179], ["H", "2i", 0.126, 0.6133, 0.2774], ["H", "2i", 0.112, 0.922, 0.8088], ["H", "2i", 0.1821, 0.8979, 0.4743], ["H", "2i", 0.1812, 0.7936, 0.0448], ["H", "2i", 0.2125, 0.761, 0.7758], ["H", "2i", 0.2916, 0.6213, 0.0142], ["H", "2i", 0.3103, 0.0683, 0.8295], ["H", "2i", 0.3641, 0.2559, 0.6481], ["H", "2i", 0.4247, 0.9171, 0.9752], ["H", "2i", 0.4417, 0.8927, 0.6934], ["H", "2i", 0.4294, 0.0055, 0.1743], ["H", "2i", 0.4727, 0.2603, 0.153], ["O", "2i", 0.044, 0.8896, 0.2246], ["O", "2i", 0.1272, 0.9549, 0.3793], ["O", "2i", 0.1726, 0.3533, 0.2939], ["O", "2i", 0.2615, 0.7512, 0.5987], ["O", "2i", 0.2822, 0.1729, 0.4854], ["O", "2i", 0.3674, 0.5155, 0.8323], ["O", "2i", 0.4835, 0.2911, 0.8192], ["N", "2i", 0.2197, 0.8179, 0.8372], ["N", "2i", 0.2335, 0.3086, 0.4092], ["N", "2i", 0.3935, 0.4274, 0.7712]], "relaxed_in": "r²SCAN+rVV10", "starting_structure": "a measured one from the Crystallography Open Database"}, "ground_state": {"method": "r²SCAN+rVV10", "program": "dft", "energy_above_hull_meV_per_atom": 352, "magnetic_order": "none"}, "notes_on_the_results": {"notes": ["Electrons, whose edge lies at the zone-boundary point k = (0.5, 0.5, 0.5): 3.61 mₑ along a, 95 at 7° from the normal to the ab plane and 280 at 19° from b, with a harmonic mean of 10.3. Their density-of-states mass, with all bands and valleys, is 9.37 mₑ. At the edge's own wavevector, the next band lies 0.30 eV higher. Among the states within 0.1 eV of the edge, that vertical distance falls to about 0.17 eV.", "Holes, whose edge lies at the zone-boundary point k = (0, 0.5, 0.5): 20.9 mₑ at 6° from a, 78 at 19° from [1−10] and 280 at 6° from the normal to the ab plane, with a harmonic mean of 46.6. Their density-of-states mass, with all bands and valleys, is 15.2 mₑ. At the edge's own wavevector, the next band lies 0.16 eV lower. Among the states within 0.1 eV of the edge, that vertical distance falls to about 0.01 eV.", "The remaining notes are on the crystal's structure and ground state.", "Its volume ends 7% smaller than in the measured structure from which it began. The calculation leaves out thermal and zero-point expansion."], "on_the_method": {"known_error": "We have no test on crystals of molecules or on bands as narrow as its electrons' and holes', whose masses depend strongly on the functional, and whose real carriers often hop as small polarons."}}, "run_times": {"this_property": ["r²SCAN+rVV10 single point with band energies, 5 runs (72 atoms, 18 k-points): from 12 s (bands at 1 k-point) to 3.0 min (bands at 320 k-points) on 16 vCPUs (Intel Xeon), summing to 6.5 min.", "BoltzTraP2, band interpolation and Boltzmann transport (72 atoms, 7 bands, 313 irreducible k-points): 4 s on 4 vCPUs (AMD EPYC).", "Together these used 1.7 vCPU-hours."]}}